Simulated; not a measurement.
{"formula": "BiMn2Se4", "space_group": "Cmcm", "property": "relaxed structure and formation energy", "method": {"name": "r²SCAN", "program": "dft", "known_error": "On magnetic metals in our tests, it missed measured formation enthalpies by 0.08 eV per atom and volumes by 2% on average. Its competing phases and elements may have used any of our builds. Put on one zero, their energies agreed within 0.13 meV per atom in nine of ten, but about one magnetic run in fifty ended in another state."}, "notes": ["A learned potential took the relaxation's first steps, and DFT finished it. No distortion of lower symmetry was looked for, except any that an order of spins or orbitals brings, so the crystal may be unstable against one.", "The values with spin–orbit coupling rest on a further run, with no atom moved and the spins started along c. All the others leave it out. In our tests on four compounds of Pb, formation energies lay 0.12 eV per atom below measured enthalpies on average without the coupling, and 0.03 below with it.", "The hull is built from a list of measured and predicted phases of these elements, in the same method. Most of those were relaxed by a learned potential and then loosely by DFT, which in a few left the potential's cell as it was.", "In our tests the cohesive energies of 22 transition metals missed by 0.4 eV per atom on average, and a compound carries its elements' errors in proportion.", "Without spin–orbit coupling, which lowers free atoms of Tl, Pb, Bi and Po, the cohesive energy is too high.", "The states at the Fermi level are averaged over about 0.1 eV.", "A label such as Se1 counts that element's sites, in the structure's order.", "Our list of phases has no other structure of this formula, so none was compared.", "Without a U, r²SCAN can turn an insulating sulfide or selenide with moments into a metal, as r²SCAN did GaV₄S₈ in our tests, though most such metals had no gap in HSE06 either.", "r²SCAN can give a metal moments that are too large, or that the real one lacks, and can choose the wrong order."], "values": {"formation_energy_eV_per_atom": -0.649, "energy_above_hull_meV_per_atom": 52, "cohesive_energy_eV_per_atom": 3.34, "band_gap_eV": 0.0, "states_at_fermi_level_per_eV_per_atom": 0.29, "unenhanced_sommerfeld_coefficient_mJ_per_K2_per_mol_of_atoms": 0.69, "density_g_per_cm3": 6.66, "volume_Å3_per_atom": 22.61, "magnetic_order": "ferromagnetic", "kind_of_order_is_decided_in_this_method": true, "net_moment_μB_per_formula_unit": 9.0, "formation_energy_with_spin_orbit_eV_per_atom": -0.613, "band_gap_with_spin_orbit_eV": 0.0, "states_at_fermi_level_with_spin_orbit_per_eV_per_atom": 0.3, "dimensions_of_bonding": 3, "is_polar": false, "nearest_neighbours_Å": {"Mn–Se": 2.53, "Bi–Se": 2.85}, "neighbours": {"Bi": "8 Se (2 at 2.85, 4 at 3.07 and 2 at 3.45 Å)", "Mn": "6 Se at 2.53 to 2.71 Å [MnSe₆ octahedron, angles 84 to 93°]", "Se1": "4 Mn at 2.71 Å and 2 Bi at 3.45 Å", "Se2": "2 Mn at 2.58 Å (137° apart) and 2 Bi at 2.85 Å", "Se3": "3 Mn (1 at 2.53 and 2 at 2.69 Å) and 2 Bi at 3.07 Å"}, "shortest_distances_of_other_pairs_Å": {"Mn–Mn": 3.75, "Bi–Bi": 3.91}, "lowest_mixture_of_other_formulas": [{"formula": "MnSe", "space_group": "F-43m", "share_of_atoms": 0.429, "formation_energy_eV_per_atom": -0.94, "structure_is_from": "the Materials Project"}, {"formula": "Bi2Se3", "space_group": "R-3m", "share_of_atoms": 0.357, "formation_energy_eV_per_atom": -0.431, "structure_is_from": "the Materials Project"}, {"formula": "MnSe2", "space_group": "P-3m1", "share_of_atoms": 0.214, "formation_energy_eV_per_atom": -0.675, "structure_is_by_analogy": true}], "energy_above_that_mixture_meV_per_atom": 52}, "structure": {"cell": {"a": 3.905, "b": 12.708, "c": 12.758}, "sites": [["Bi", "4c", 0, 0.1035, 0.25], ["Mn", "8f", 0, 0.366, 0.0618], ["Se", "4a", 0, 0, 0], ["Se", "4c", 0, 0.4404, 0.25], ["Se", "8f", 0, 0.271, 0.6126]], "relaxed_in": "r²SCAN", "before_relaxation": {"source": "a calculated one from the Alexandria database", "space_group": "Cmcm", "cell": {"a": 3.908, "b": 12.714, "c": 12.784}, "sites": [["Bi", "4c", 0, 0.1032, 0.25], ["Mn", "8f", 0, 0.3661, 0.0619], ["Se", "4a", 0, 0, 0], ["Se", "4c", 0, 0.4385, 0.25], ["Se", "8f", 0, 0.2694, 0.6113]]}}, "notes_on_the_results": {"notes": ["Through its 8 Se, Bi shares faces with 2 Bi, edges with 10 Mn, and corners with 2 Bi and 4 Mn. Through its 6 Se, Mn shares edges with 5 Bi and 5 Mn, and corners with 2 Bi and 3 Mn (Mn–Se–Mn 137 to 180°).", "The formation energy is relative to rhombohedral Bi, antiferromagnetic δ-Mn (lower in r²SCAN than its usual form) and trigonal Se.", "The MnSe in the mixture lies 40 meV per atom below its usual form, which is in space group Fm-3m (COD 1541251).", "The MnSe₂ in the mixture lies 46 meV per atom below a measured form, which is in space group Pa-3 (COD 1010097).", "Its electrons could fill whole bands, but these overlap the next by at least 0.76 eV."]}, "run_times": {"relaxation_and_ground_state": ["The learned potential PET-OMat, first guess at the structure, which DFT may not use (14 atoms): 9 s on 4 vCPUs (AMD EPYC).", "r²SCAN single point (14 atoms, 40 k-points, spin-polarised): 24 s on 4 vCPUs (Intel Xeon).", "r²SCAN single point, 16 runs (spin-polarised): from 10 s (14 atoms, 180 k-points, light settings) to 98 s (28 atoms, 160 k-points) on 16 vCPUs, summing to 7.8 min.", "r²SCAN relaxation, 2 runs (spin-polarised, 6 steps): 43 s (14 atoms, 180 k-points) and 4.8 min (28 atoms, 160 k-points) on 16 vCPUs (Intel Xeon).", "r²SCAN single point with band energies, 4 runs (14 atoms, 320 k-points, spin-polarised): from 33 s (bands at 124 k-points) to 99 s (bands at 50 k-points) on 16 vCPUs, summing to 4.1 min.", "r²SCAN single point with density of states (14 atoms, 96 k-points, 768-point k-mesh for the density of states, spin-polarised): 50 s on 16 vCPUs (Intel Xeon).", "r²SCAN+SOC single point with density of states (14 atoms, 96 k-points, 768-point k-mesh for the density of states): 97 s on 16 vCPUs (AMD EPYC).", "Together these used 5.3 vCPU-hours."]}}